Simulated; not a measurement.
{"formula": "Ba2LaTaO6", "space_group": "P2_1/c", "property": "elastic stiffness", "method": {"name": "r²SCAN, from the stresses under small strains with the atoms relaxed, at 0 K", "program": "dft", "known_error": "In our tests of r²SCAN on semiconductors and insulators without moments, the bulk modulus was typically 6% from the measured one (167 crystals), and the shear modulus 4%, mostly too high (57)."}, "notes": ["The values leave out spin–orbit coupling.", "The remaining notes are on the crystal's structure and ground state.", "In a wide-gap oxide of Ti, V, Nb, Ta, Mo or W, the gap in r²SCAN is typically 0 to 15% below the measured edge of absorption, by our tests."], "caution": "Some of these results are doubtful; see the notes after them.", "structure": {"cell": {"a": 6.165, "b": 6.097, "c": 10.537, "beta": 125.15}, "sites": [["Ba", "4e", 0.2585, 0.0067, 0.752], ["La", "2a", 0, 0, 0], ["Ta", "2d", 0.5, 0, 0.5], ["O", "4e", 0.2029, 0.0045, 0.2737], ["O", "4e", 0.3053, 0.7222, 0.0387], ["O", "4e", 0.3227, 0.2395, 0.5391]], "relaxed_in": "r²SCAN", "starting_structure": "a calculated one from the Materials Project"}, "values": {"bulk_modulus_GPa": null, "shear_modulus_GPa": null, "young_modulus_GPa": null, "poisson_ratio": null, "elastically_stable": null, "elastic_constants_GPa": null, "density_g_per_cm3": 7.08}, "ground_state": {"method": "r²SCAN", "program": "dft", "energy_above_hull_meV_per_atom": 0, "magnetic_order": "none"}, "notes_on_the_results": {"notes": ["A strain of about 1% moves atoms by up to 0.19 Å, too far for the stresses to be taken as linear in it, so there are no reliable elastic constants. The crystal is very soft along that motion, or unstable. Atoms of the site O2, counting that element's sites in the structure's order, move furthest, one of them roughly along [110], under the strain ε₂ = −1%, ε₄ = +1.5% (x along a and y in the plane of a and b).", "A linear fit to the stresses all the same gives, in GPa, C₁₁ = 211, C₁₂ = 113, C₁₃ = 95.8, C₂₂ = 200, C₂₃ = 69.7, C₃₃ = 218, C₄₄ = 19.4, C₅₅ = 46.4, C₆₆ = 44.1, C₁₅ = −2.1, C₂₅ = 9.0, C₃₅ = −5.5, C₄₆ = 0.1 (atoms relaxed under strains of about 1%, x along a and y in the plane of a and b). Hill's mean of those gives a bulk modulus of 131 GPa and a shear modulus of 41.4 GPa. These numbers may be far off, and don't count as results."]}, "run_times": {"this_property": ["r²SCAN relaxation in a fixed cell for the elastic constants, 8 runs (20 atoms, 60 k-points): from 18 s (5 steps) to 36 s (6 steps) on 16 vCPUs (AMD EPYC), summing to 3.6 min."]}}